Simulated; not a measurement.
{"formula": "K3YSi2O7", "space_group": "P6_3/mmc", "property": "Bader charges", "method": {"name": "r²SCAN, with Bader's analysis of the density", "program": "our DFT code", "known_error": "In our tests on over 100 crystals, our DFT code's and VASP's mean charges of an element differed by 0.01 e in the median, and by about 0.3 e at most, in perchlorates, where our DFT code's match a calculation with all the electrons."}, "notes": ["Sites are numbered by element in the order of the structure's list, and are given only where an element's atoms differ by 0.05 e or more.", "A Bader charge is not an oxidation state: in a salt it's usually smaller, and in an alloy it also counts how the atoms share the space.", "Our own script averages the atoms' charges, and gives any maximum of the density on a bond between two like atoms of a non-metal or metalloid to those atoms.", "The remaining notes are on the crystal's structure and ground state.", "The gap in r²SCAN is typically 20 to 30% too narrow, by our tests."], "structure": {"cell": {"a": 5.775, "c": 14.102}, "sites": [["K", "2b", 0, 0, 0.25], ["K", "4f", "1/3", "2/3", 0.5882], ["Y", "2a", 0, 0, 0], ["Si", "4f", "1/3", "2/3", 0.133], ["O", "2c", "1/3", "2/3", 0.25], ["O", "12k", 0.1795, 0.359, 0.0965]], "relaxed_in": "r²SCAN", "starting_structure": "a calculated one from the Materials Cloud three-dimensional crystals database, as copied in the data set Massive Atomic Diversity"}, "values": {"mean_charges_e": {"K": 0.85, "Y": 2.3, "Si": 3.31, "O": -1.64}, "charges_of_unlike_sites_e": {"O1": -1.73, "O2": -1.62}, "mean_basin_volumes_Å3": {"K": 19.3, "Y": 12.2, "Si": 2.8, "O": 17.1}}, "ground_state": {"method": "r²SCAN", "program": "our DFT code", "energy_above_hull_meV_per_atom": 0, "magnetic_order": "none"}, "notes_on_the_results": {"notes": ["The basins leave out 4% of the cell, where the density is under 0.001 electrons per bohr³."]}, "run_times": {"this_property": ["Our DFT code, r²SCAN single point with Bader charges (26 atoms, 147 k-points): 27 s on 4 vCPUs (AMD EPYC)."]}}